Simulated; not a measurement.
{"formula": "K8Br4Cl3", "space_group": "C2/m", "property": "refractive index and optical absorption", "method": {"name": "r²SCAN+rVV10 by independent particles, moved to HSE06's gap, without excitons, local fields, phonons or spin–orbit coupling", "program": "dft", "known_error": "We have no test on magnets, and in our tests on 54 other crystals with direct gaps over 1.2 eV, it missed the refractive index measured below the gap by 3% on average."}, "notes": ["In a magnet one shift for all transitions is crude, and those within an ion's own shell, which colour many such crystals, are missing.", "The onsets share the error of HSE06's gap. We have no test on such magnets, and in our tests on 44 magnetic insulators of 3d metals HSE06 missed the measured gap by 0.7 eV on average.", "The remaining notes are on the crystal's structure and ground state.", "r²SCAN+rVV10 can choose the wrong magnetic order, or give one to a crystal that really has none."], "structure": {"cell": {"a": 12.85, "b": 12.847, "c": 9.084, "beta": 135.01}, "sites": [["K", "4g", 0, 0.2526, 0], ["K", "4h", 0, 0.2459, 0.5], ["K", "4i", 0.2486, 0, 0.5052], ["K", "4i", 0.2482, 0, 0.9913], ["Br", "2a", 0, 0, 0], ["Br", "2d", 0, 0.5, 0.5], ["Br", "4e", 0.25, 0.25, 0], ["Cl", "2c", 0, 0, 0.5], ["Cl", "4f", 0.25, 0.25, 0.5]], "relaxed_in": "r²SCAN+rVV10", "starting_structure": "a calculated one from the Alexandria database"}, "values": {"refractive_index_at_long_wavelengths": 1.78, "electronic_permittivity": 3.17, "refractive_index_at_589_nm": 2.26, "refractive_index_at_589_nm_by_polarisation": {"at 5° from a": 2.08, "along b": 2.31, "nearly perpendicular to the ab plane": 2.39}, "birefringence_at_long_wavelengths": 0.05, "birefringence_at_589_nm": 0.311, "abbe_number": null, "onset_of_direct_absorption_at_1_per_μm_eV": 1.02, "onset_above_band_gap_eV": 0.24, "onset_of_direct_absorption_at_10_per_μm_eV": 1.12, "direct_absorption_at_589_nm_per_μm": 17, "efficiency_of_an_ideal_solar_cell_0.5_μm_thick_by_direct_absorption_percent": 11.0}, "ground_state": {"method": "r²SCAN+rVV10", "program": "dft", "energy_above_hull_meV_per_atom": 34, "magnetic_order": "antiferromagnetic"}, "notes_on_the_results": {"notes": ["Every transition is moved up by 0.13 eV, which makes the least direct gap 1.01 eV, as in HSE06. The band gap in HSE06 is 0.77 eV, and without phonons nothing is absorbed between the two.", "The transition across r²SCAN+rVV10's least direct gap is weak: its Kane energy 2|p|²/m is 0.38 eV, as a mean over polarisations. No transition at that point up to 3.0 eV higher has a mean Kane energy of 1 eV.", "The polarisations' onsets lie close together: their spread, from where one reaches 1 per μm to where all do, is 0.07 eV.", "Up to 8 eV, the mean ε₂, smoothed by 0.1 eV, has peaks of 1.9 at 1.1 eV, 2.7 at 2.2 eV and 0.34 at 5.5 eV.", "Light of 589 nm lies above the direct gap, so the index there is the real part of a complex one, which we haven't tested and which can change fast with the wavelength. The mean index doesn't rise from 656 nm to 486, where it is 2.09 and 1.29, so it has no Abbe number.", "The mean indices, the absorption, its onsets and the efficiency are from n and k averaged over the three principal polarisations, whose permittivities are the eigenvalues of the complex tensor. The electronic permittivity is the mean of those eigenvalues in the static limit, and so needn't be the mean index squared. At 589 nm the three polarisations have indices of 2.08, 2.31 and 2.39, and coefficients 4πk/λ of 9.9, 20 and 20 per μm. Where the polarisations differ much, a real film or powder can be far from their mean, depending on its grains' size and orientation.", "Sunlight (AM1.5G) offers 56.4 mA/cm² above the band gap of 0.77 eV, of which a film 500 nm thick on a mirror, with no reflection at its front, absorbs 25.6 by direct transitions. With only the radiative loss of a perfect absorber with that gap, a film's efficiency would be 11.0%.", "The remaining notes are on the crystal's structure and ground state.", "Each spin is spread over several atoms or lies between them. The spin density's absolute value adds up to 0.95 μB per formula unit, and the moments within atomic spheres, without their signs, to 0.11. The state that counts as parallel spins has a net moment of 1.00 μB per formula unit."]}, "run_times": {"this_property": ["HSE06 single point with band energies (30 atoms, 4 k-points, bands at 3 k-points, spin-polarised): 27 s on 32 vCPUs (Intel Xeon).", "r²SCAN+rVV10 single point with independent-particle optics (30 atoms, 32 k-points, 180 empty bands, k·p interpolation between the k-points, spin-polarised): 71 min on 16 vCPUs (Intel Xeon).", "r²SCAN+rVV10 single point with independent-particle optics (30 atoms, 32 k-points, 1 k-point for the optics, 50 empty bands, spin-polarised): 5.6 min on 4 vCPUs (Intel Xeon).", "Together these used 19 vCPU-hours."]}}